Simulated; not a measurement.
{"formula": "Ca2MgO2Br2", "space_group": "I4/mmm", "property": "spin–orbit splittings at the band edges", "method": {"name": "r²SCAN with spin–orbit coupling", "program": "dft", "known_error": "In our tests on 11 semiconductors with no atom heavier than tellurium, r²SCAN's split-off energies were typically 5% under the measured ones (in Carrier and Wei, arXiv:cond-mat/0403409), while its gaps are usually too narrow, and its spin splittings have had only one test against measurement (Sakano et al., arXiv:1205.3005)."}, "notes": ["The bands, and so the gap, were made self-consistent with spin–orbit coupling, with no atom moved.", "The crystal has an inversion, which with time reversal keeps every level twofold, so no band's spins are split.", "Coordinates of k are in the reciprocal axes of the conventional cell.", "The remaining notes are on the crystal's structure and ground state.", "The gap in r²SCAN+rVV10 is typically 20 to 30% too narrow, by our tests."], "structure": {"cell": {"a": 3.944, "c": 16.489}, "sites": [["Ca", "4e", 0, 0, 0.4099], ["Mg", "2a", 0, 0, 0], ["O", "4c", 0, 0.5, 0], ["Br", "4e", 0, 0, 0.1716]], "relaxed_in": "r²SCAN+rVV10", "starting_structure": "a calculated one from the Alexandria database"}, "values": {"r²SCAN_gap_without_the_coupling_eV": 4.56, "r²SCAN_gap_with_the_coupling_eV": 4.56, "valence_top_at": "near k = (0.5, 0.5, 0.08)", "conduction_bottom_at": "zone-boundary point k = (0, 0, 1)", "valence_spin_splitting_meV": 0, "valence_spin_splitting_coefficient_α_eV_Å": 0, "conduction_spin_splitting_meV": 0, "conduction_spin_splitting_coefficient_α_eV_Å": 0}, "ground_state": {"method": "r²SCAN+rVV10", "program": "dft", "energy_above_hull_meV_per_atom": 64, "magnetic_order": "none"}, "notes_on_the_results": {"notes": ["Without the coupling, neither edge is a threefold level that lies clear of the other bands, so no split-off energy is given."]}, "run_times": {"this_property": ["r²SCAN single point, 2 runs (7 atoms): 5 s (64 k-points) and 7 s (400 k-points) on 4 vCPUs (Intel Xeon).", "r²SCAN single point with band energies, 2 runs (7 atoms, 64 k-points): 5 s (bands at 8 k-points) and 15 s (bands at 60 k-points) on 4 vCPUs (Intel Xeon).", "r²SCAN+SOC single point with band energies (7 atoms, 64 k-points, with a search for the band edges over many further k-points): 9 s on 16 vCPUs (Intel Xeon).", "Together these used 4.5 vCPU-minutes."]}}